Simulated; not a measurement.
{"formula": "FeIr3", "space_group": "Imm2", "property": "Bader charges", "method": {"name": "r²SCAN, with Bader's analysis of the density", "program": "our DFT code", "known_error": "In our tests on over 100 crystals, our DFT code's and VASP's mean charges of an element differed by 0.01 e in the median, and by about 0.3 e at most, in perchlorates, where our DFT code's match a calculation with all the electrons."}, "notes": ["A Bader charge is not an oxidation state: in a salt it's usually smaller, and in an alloy it also counts how the atoms share the space.", "Our own script averages the atoms' charges, and gives any maximum of the density on a bond between two like atoms of a non-metal or metalloid to those atoms.", "Electrons between the atoms, as in an electride, count as an atom's unless the density has a maximum there.", "The values leave out spin–orbit coupling.", "The remaining notes are on the crystal's structure and ground state.", "r²SCAN puts the magnetic metals Cr, Fe and Co too low in energy beside many of their compounds, so one that has been made can seem unstable, most of all where that element is among its competing phases.", "A non-collinear magnetic order, of which none was calculated, may be lower.", "r²SCAN can give a metal moments that are too large, or that the real one lacks, and can choose the wrong order."], "values": {"mean_charges_e": {"Fe": 0.83, "Ir": -0.28}, "mean_basin_volumes_Å3": {"Fe": 9.5, "Ir": 15.3}}, "structure": {"cell": {"a": 2.718, "b": 8.65, "c": 4.703}, "sites": [["Fe", "2a", 0, 0, 0], ["Ir", "2b", 0, 0.5, 0.0025], ["Ir", "4d", 0, 0.2494, 0.6763]], "relaxed_in": "r²SCAN", "starting_structure": "a calculated one from the Alexandria database"}, "ground_state": {"method": "r²SCAN", "program": "our DFT code", "energy_above_hull_meV_per_atom": 1, "magnetic_order": "antiferromagnetic"}, "run_times": {"this_property": ["Our DFT code, r²SCAN single point with Bader charges (8 atoms, 1,920 k-points, spin-polarised): 47 s on 16 vCPUs (AMD EPYC)."]}}